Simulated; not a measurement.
{"formula": "NbRuRhSn", "space_group": "I-4m2", "property": "relaxed structure and formation energy", "method": {"name": "r²SCAN", "program": "dft", "known_error": "On alloys and other crystals with few anions or none in our tests, it missed measured formation enthalpies by 0.05 eV per atom and volumes by 1.5% on average. Its competing phases and elements may have used any of our builds. Put on one zero, their energies agreed within 0.13 meV per atom in nine of ten, but about one magnetic run in fifty ended in another state."}, "notes": ["A learned potential took the relaxation's first steps, and DFT finished it. No distortion of lower symmetry was looked for, except any that an order of spins or orbitals brings, so the crystal may be unstable against one.", "The values with spin–orbit coupling rest on a further run, with no atom moved. All the others leave it out.", "The hull is built from a list of measured and predicted phases of these elements, in the same method. Most of those were relaxed by a learned potential and then loosely by DFT, which in a few left the potential's cell as it was.", "In our tests the cohesive energies of 22 transition metals missed by 0.4 eV per atom on average, and a compound carries its elements' errors in proportion.", "The states at the Fermi level are averaged over about 0.1 eV.", "The formation energy is relative to bcc Nb, hcp Ru, fcc Rh and grey Sn.", "Our list of phases has no other structure of this formula, so none was compared.", "r²SCAN puts grey tin, the reference for Sn, about 0.1 eV per atom too far below white tin, the metal (against the real difference in Mehl et al., arXiv:2010.07168). So a metal's formation energy can be about 0.1 eV too high for each Sn atom, as our fit to measured intermetallics also finds, with a wide scatter. That changes its energy above the hull only where elemental Sn is a competing phase."], "structure": {"cell": {"a": 4.17, "c": 7.396}, "sites": [["Nb", "2a", 0, 0, 0], ["Ru", "2c", 0, 0.5, 0.25], ["Rh", "2d", 0, 0.5, 0.75], ["Sn", "2b", 0, 0, 0.5]], "relaxed_in": "r²SCAN", "before_relaxation": {"source": "a calculated one from the Alexandria database", "space_group": "I-4m2", "cell": {"a": 4.2, "c": 7.461}, "sites": [["Nb", "2a", 0, 0, 0], ["Ru", "2c", 0, 0.5, 0.25], ["Rh", "2d", 0, 0.5, 0.75], ["Sn", "2b", 0, 0, 0.5]]}}, "values": {"formation_energy_eV_per_atom": -0.414, "energy_above_hull_meV_per_atom": 41, "cohesive_energy_eV_per_atom": 5.77, "band_gap_eV": 0.0, "states_at_fermi_level_per_eV_per_atom": 0.36, "unenhanced_sommerfeld_coefficient_mJ_per_K2_per_mol_of_atoms": 0.85, "density_g_per_cm3": 10.73, "volume_Å3_per_atom": 16.07, "magnetic_order": "none", "formation_energy_with_spin_orbit_eV_per_atom": -0.412, "band_gap_with_spin_orbit_eV": 0.0, "states_at_fermi_level_with_spin_orbit_per_eV_per_atom": 0.35, "dimensions_of_bonding": 3, "is_polar": false, "nearest_neighbours_Å": {"Nb–Rh": 2.79, "Nb–Ru": 2.79, "Ru–Sn": 2.79}, "neighbours": {"Nb": "4 Ru at 2.79 Å, 4 Rh at 2.79 Å and 4 Sn at 2.95 Å [cuboctahedron]", "Ru": "4 Nb at 2.79 Å, 4 Sn at 2.79 Å and 4 Rh at 2.95 Å [cuboctahedron]", "Rh": "4 Nb at 2.79 Å, 4 Sn at 2.79 Å and 4 Ru at 2.95 Å [cuboctahedron]", "Sn": "4 Ru at 2.79 Å, 4 Rh at 2.79 Å and 4 Nb at 2.95 Å [cuboctahedron]"}, "lowest_mixture_of_other_formulas": [{"formula": "Nb2Ru3Sn2", "space_group": "R3m", "share_of_atoms": 0.583, "formation_energy_eV_per_atom": -0.383, "structure_is_from": "OQMD"}, {"formula": "NbRh3", "space_group": "P6_3/mmc", "share_of_atoms": 0.222, "formation_energy_eV_per_atom": -0.582, "structure_is_from": "the Materials Project"}, {"formula": "RhSn", "space_group": "Pnma", "share_of_atoms": 0.111, "formation_energy_eV_per_atom": -0.488, "structure_is_by_analogy": true}, {"formula": "NbRhSn", "space_group": "F-43m", "share_of_atoms": 0.083, "formation_energy_eV_per_atom": -0.579}], "energy_above_that_mixture_meV_per_atom": 41}, "notes_on_the_results": {"notes": ["The RhSn in the mixture lies 27 meV per atom below a measured form, which is in space group P2_13 (COD 1538742).", "No lower state came from starting with parallel or opposed spins."]}, "run_times": {"relaxation_and_ground_state": ["The learned potential PET-MAD, first guess at the structure, which DFT may not use (4 atoms): 14 s on 4 vCPUs (Intel Xeon).", "r²SCAN single point, 7 runs: from 7 s (4 atoms, 600 k-points, light settings) to 19 s (8 atoms, 300 k-points, spin-polarised, light settings) on 4 vCPUs (AMD EPYC), summing to 75 s.", "r²SCAN single point (8 atoms, 300 k-points, spin-polarised, light settings): 9 s on 16 vCPUs (AMD EPYC).", "r²SCAN relaxation (4 atoms, 600 k-points, 5 steps): 11 s on 4 vCPUs (AMD EPYC).", "r²SCAN relaxation (4 atoms, 3,456 k-points, 4 steps): 12 s on 16 vCPUs (AMD EPYC).", "r²SCAN single point with band energies (4 atoms, 800 k-points, bands at 301 k-points): 16 s on 4 vCPUs (AMD EPYC).", "r²SCAN single point with density of states (4 atoms, 14×14×14 k-mesh): 17 s on 4 vCPUs (AMD EPYC).", "r²SCAN+SOC single point with density of states (4 atoms, 14×14×14 k-mesh): 26 s on 16 vCPUs (AMD EPYC).", "Together these used 21 vCPU-minutes."]}}